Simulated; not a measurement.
{"material": "amorphous Sc₀.₈Ta₀.₂O₁.₇ on Ge", "family": "amorphous insulators on silicon, germanium and other cubic channels", "design": {"channel": "Ge", "host": "Sc", "guest": "Ta", "share": 0.2, "nitrogen": 0}, "what": "band alignment of amorphous Sc₀.₈Ta₀.₂O₁.₇ and Ge(001), as the mean of 10 stacks", "method": "A stack is periodic, with two abrupt interfaces on Ge(001), and has no native oxide, interlayer or hydrogen. No fixed charge is added. The insulator has just enough extra anions to take the electrons of the faces' cut bonds. The insulator was melted and quenched between the faces by the learned potential PET-MAD, with every mass set to 25 u, under restraints that keep the channel whole, its back bonds free of anions, the anions apart and the film unpolarised. Then r²SCAN relaxed it for up to about eight steps at one k-point, with the channel's inner planes held, and lined up the two sides by the potentials at their atoms. The insulator's edges are medians over 6 cells of the glass alone, which PET-MAD quenched and r²SCAN relaxed. They are from PBE0 with 1/ε∞ of exact exchange, in one snapshot of PET-MAD's zero-point and 300 K vibrations. The channel's edges are HSE06's at r²SCAN's lattice, with the valence edge raised as spin–orbit coupling raises r²SCAN's. The code is our DFT code, but for the channel's lattice and spin–orbit shift and the glass's ε∞, which are VASP's. VASP is version 6.6.1, in our patched build r9 for the channel, and our patched build r10 for the permittivity. Stacks and cells of the glass are tested by their structures, with limits of our own, and those that fail are left out of the means. A stack fails if no chain of bonds leads through its insulator, if it holds a molecule of N₂, or if it partly crystallised. A cell of the glass fails for either of the last two reasons, and also counts as partly crystallised if neighbouring cations' bond-order vectors q₆ overlap by over 0.5 on average. One with a bond between two anions is also run in r²SCAN on 2×2×2 k-points, and fails unless it has a gap of at least 0.5 eV there. Any that fail several tests are counted under only one. The method's own check against measurements was made without these tests. In 2 of the 6 cells of the glass that count, the conduction edge passes over a different number of empty levels in the snapshot than at rest, so its shift with the vibrations is partly a change of level. PET-MAD gives forces in two ways, as the gradient of its energy and by a quicker direct prediction, which needn't agree with it. The glass alone was quenched with the gradient. The stacks, and the glasses in the method's own check against measurements, were quenched with the direct forces. On average, the middles of the stacks' films are 90% as dense as the glass. In 3 of the 10 stacks that count, the potential bends inside the channel as if that had lost electrons to the film. The optical permittivity is from r²SCAN in VASP.", "check_against_measurements": {"summary": "This method failed its check, against internal photoemission from one group on 12 channels and photoemission from seven groups on silicon. Between channels, a change in the insulator's conduction edge over the channel's valence edge was 0.68 eV off (root mean square), where 0.5 was allowed and predicting no change gives 0.70. A change of insulator was 0.69 eV off for electrons, against 0.64, and 0.87 for holes, against 0.92. Without silica, both were about twice as far off as predicting no change. Against internal photoemission, the conduction edges of insulators other than silica lay 0.5 eV too low on silicon, on average, and 0.5 eV too high on germanium. Barriers for holes were 0.7 eV too high on average, and Al₂O₃'s and HfO₂'s on silicon 0.9 to 2.3 eV too high. Nine of the alloy channels weren't compared, SiGe among them. The channel's gap, which the barrier for electrons subtracts, is unchecked, as are the density, the permittivity and the bonds.", "properties": {}}, "caveats": ["The potential feels no long-range field, and it sets where the ions near the interface end up, and so the interface's dipole. Melting eight pairs again in r²SCAN moved their mean barriers by up to 0.7 eV, and the standard errors leave that out.", "A stack has a gap if r²SCAN gives it over 0.3 eV at its one k-point. The others are averaged in, and the mean is unsound if they are the majority.", "By our own rule, a cell is partly crystallised if its cations' strongest Bragg peak is over half a perfect crystal's. Glassy ones have 0.15 to 0.4 of it, and some lie between.", "The hybrid's gaps of these glasses can miss those of real films by about 2 eV either way. Silica's is 9.9 eV against a measured 8.9 (Afanas'ev and Stesmans, 2000)."], "percent_of_stacks_with_a_gap": 90.0, "channel_gap_ev": 0.618, "values": {"electron_barrier_ev": null, "hole_barrier_ev": null, "insulator_gap_ev": 5.765, "density_g_cm3": 4.777, "optical_permittivity": 4.193}, "standard_errors_of_sampling": {"electron_barrier_ev": null, "hole_barrier_ev": null, "insulator_gap_ev": 0.093, "density_g_cm3": 0.032, "optical_permittivity": 0.034}, "standard_deviation_between_stacks_ev": null, "with_the_glass_edges_from": {"r2scan": {"electron_barrier_ev": null, "hole_barrier_ev": null}, "hse06": {"electron_barrier_ev": null, "hole_barrier_ev": null}, "dielectric_dependent_pbe0_at_rest": {"electron_barrier_ev": null, "hole_barrier_ev": null}}, "tests_of_the_structures": {"stacks": {"calculated": 10, "passed": 10}, "cells_of_the_glass": {"calculated": 6, "passed": 6}}, "definitions": "The barrier for holes is the channel's valence edge less the insulator's, and that for electrons is the insulator's conduction edge less the channel's. By our own rule, the glass's valence edge passes over one filled level for every 20 anions, which in oxides usually puts it 0.2 to 0.7 eV under the highest, and with nitrogen can put it further. Its conduction edge passes over up to as many empty levels that are spread over fewer than ten atoms.", "notes_on_the_results": {"why_null": "Values of electron_barrier_ev, hole_barrier_ev and standard_deviation_between_stacks_ev that aren't known to be sound are left out."}, "run_times": ["r²SCAN and HSE06 on the channel's crystal in our DFT code (8 atoms): 44 s on 16 vCPUs (Intel Xeon).", "melt and quench of the insulator on the channel with PET-MAD, 10 runs (228 atoms): 744 to 1,160 s each on 16 vCPUs (Intel Xeon).", "r²SCAN relaxation of the stack in our DFT code, 10 runs (228 atoms): 250 to 627 s each on 16 vCPUs (Intel Xeon).", "melt, quench and vibrations of the glass with PET-MAD, on its energy's gradient, 6 runs (108 atoms): 2,922 to 3,204 s each on 4 vCPUs (Intel Xeon).", "r²SCAN relaxation of the glass in our DFT code, 6 runs (108 atoms): 87 to 781 s each on 16 vCPUs (AMD EPYC, Intel Xeon).", "levels of the glass in our DFT code, once with HSE06 and twice with dielectric-dependent PBE0, 6 runs (108 atoms): 212 to 793 s each on 16 vCPUs (AMD EPYC, Intel Xeon)."]}